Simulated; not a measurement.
{"formula": "SrTiF6", "space_group": "R-3", "property": "refractive index and optical absorption", "method": {"name": "r²SCAN by independent particles, moved to HSE06's gap, without excitons, local fields, phonons or spin–orbit coupling", "program": "dft", "known_error": "In our tests on 54 crystals with direct gaps over 1.2 eV, it missed the refractive index measured below the gap by 3% on average, while Abbe numbers were about a quarter too high, and absorption near the edge was often only half the measured."}, "notes": ["The onsets share the error of HSE06's gap. We have no test on such crystals, and in our tests on other compounds of early transition metals HSE06 was usually wider than the measured gap, mostly an edge of absorption, by 0.4 to 1.0 eV.", "Coordinates of k are in the reciprocal axes of the conventional cell.", "The remaining notes are on the crystal's structure and ground state.", "The gap of a halide in r²SCAN is typically 25 to 35% too narrow, by our tests."], "structure": {"cell": {"a": 5.594, "c": 15.029}, "sites": [["Sr", "3a", 0, 0, 0], ["Ti", "3b", 0, 0, 0.5], ["F", "18f", 0.0492, 0.4074, 0.2389]], "relaxed_in": "r²SCAN", "starting_structure": "a guess, made by putting other elements into another crystal's structure, and relaxing or resizing it with learned potentials"}, "values": {"refractive_index_at_long_wavelengths": 1.47, "electronic_permittivity": 2.15, "refractive_index_at_589_nm": 1.48, "birefringence_at_long_wavelengths": 0.005, "birefringence_at_589_nm": 0.005, "abbe_number": 54, "onset_of_direct_absorption_at_1_per_μm_eV": 7.32, "onset_above_band_gap_eV": 0.08, "onset_of_direct_absorption_at_10_per_μm_eV": 7.64, "direct_absorption_at_589_nm_per_μm": 0, "efficiency_of_an_ideal_solar_cell_0.5_μm_thick_by_direct_absorption_percent": 0.0}, "ground_state": {"method": "r²SCAN", "program": "dft", "energy_above_hull_meV_per_atom": 13, "magnetic_order": "none"}, "notes_on_the_results": {"notes": ["Every transition is moved up by 1.69 eV, which makes the least direct gap 7.30 eV, as in HSE06. The band gap in HSE06 is 7.24 eV, and without phonons nothing is absorbed between the two.", "The transition across r²SCAN's least direct gap, at a point near k = (0.15, 0.19, 0.47), is forbidden or nearly so: its Kane energy 2|p|²/m is under 0.01 eV. The first transition at that point whose mean Kane energy is 1 eV or more lies 2.98 eV higher.", "Up to 14 eV, the mean ε₂, smoothed by 0.1 eV, has 5 peaks, of which the lowest in energy and the most prominent are 6.4 at 7.9 eV, 0.99 at 8.8 eV, 3.7 at 10.5 eV and 4.6 at 11.3 eV.", "The remaining notes are on the crystal's structure and ground state.", "The crystal lies 13 meV per atom above another structure of this formula, one built by analogy with a form of BaTiF₆, in space group R-3m."]}, "run_times": {"this_property": ["HSE06 single point with band energies (8 atoms, 50 k-points, bands at 3 k-points): 8 s on 16 vCPUs (AMD EPYC).", "r²SCAN single point with independent-particle optics (8 atoms, 5×5×5 k-mesh, 72 bands, k·p interpolation between the k-points): 29 s on 4 vCPUs (AMD EPYC).", "r²SCAN single point with independent-particle optics (8 atoms, 5×5×5 k-mesh, 1 k-point for the optics, 29 empty bands): 8 s on 4 vCPUs (AMD EPYC).", "Together these used 4.6 vCPU-minutes."]}}